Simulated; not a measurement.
{"formula": "CrTa2O6", "space_group": "P2_1/c", "property": "relaxed structure and formation energy", "method": {"name": "r²SCAN+U (U = 1 eV on Cr)", "program": "dft", "known_error": "On oxides and halides with a U in our tests, it missed measured formation enthalpies by 0.03 eV per atom and volumes by 1% on average. Its competing phases and elements may have used any of our builds. Put on one zero, their energies agreed within 0.13 meV per atom in nine of ten, but about one magnetic run in fifty ended in another state."}, "notes": ["A learned potential took the relaxation's first steps, and DFT finished it. No distortion of lower symmetry was looked for, except any that an order of spins or orbitals brings, so the crystal may be unstable against one.", "The values with spin–orbit coupling rest on a further run, with no atom moved and the spins started along c. All the others leave it out.", "The hull is built from a list of measured and predicted phases of these elements, in the same method. Most of those were relaxed by a learned potential and then loosely by DFT, which in a few left the potential's cell as it was.", "The energies of the metals with a U, and of O₂, F₂ and Cl₂, each have a shift that is fitted to measured formation enthalpies.", "A label such as O1 counts that element's sites, in the structure's order.", "The formation energy is relative to Cr's fitted energy, bcc Ta and O₂'s fitted energy.", "In our tests on oxides, the gap in r²SCAN with a U missed measured ones by 0.5 eV on average, and was about as often too wide as too narrow.", "r²SCAN+U can choose the wrong magnetic order, or give one to a crystal that really has none.", "With a U, an order of the d orbitals can distort a crystal far more than it really does."], "caution": "Some of these results are doubtful; see the notes after them.", "structure": {"cell": {"a": 4.748, "b": 4.756, "c": 10.318, "beta": 116.14}, "sites": [["Cr", "2a", 0, 0, 0], ["Ta", "4e", 0.3322, 0.0163, 0.3326], ["O", "4e", 0.0266, 0.1867, 0.8264], ["O", "4e", 0.3103, 0.6893, 0.9989], ["O", "4e", 0.3912, 0.226, 0.1839]], "relaxed_in": "r²SCAN+U (U = 1 eV on Cr)", "before_relaxation": {"source": "a calculated one from the Materials Project", "space_group": "C2/m", "cell": {"a": 6.847, "b": 6.833, "c": 9.237, "beta": 91.01}, "sites": [["Cr", "2a", 0, 0, 0], ["Cr", "2d", 0, 0.5, 0.5], ["Ta", "4i", 0.0023, 0, 0.6673], ["Ta", "4i", 0.4955, 0, 0.1714], ["O", "4g", 0, 0.3139, 0], ["O", "4i", 0.1881, 0, 0.499], ["O", "4i", 0.1968, 0, 0.1774], ["O", "4i", 0.2174, 0, 0.8117], ["O", "8j", 0.0073, 0.2937, 0.6759]]}}, "values": {"formation_energy_eV_per_atom": -2.913, "energy_above_hull_meV_per_atom": 22, "band_gap_eV": 0.39, "gap_is_direct": false, "least_direct_gap_eV": 0.65, "density_g_per_cm3": 8.1, "volume_Å3_per_atom": 11.62, "magnetic_order": "antiferromagnetic", "kind_of_order_is_decided_in_this_method": true, "net_moment_μB_per_formula_unit": 0.0, "formation_energy_with_spin_orbit_eV_per_atom": -2.909, "band_gap_with_spin_orbit_eV": 0.38, "dimensions_of_bonding": 3, "is_polar": false, "nearest_neighbours_Å": {"Ta–O": 1.95, "Cr–O": 2.05}, "neighbours": {"Cr": "6 O (2 at 2.05, 2 at 2.09 and 2 at 2.26 Å) [CrO₆ octahedron, uneven bonds, angles 79 to 101°]", "Ta": "6 O at 1.95 to 2.02 Å [TaO₆ octahedron, angles 79 to 97°]", "O1": "2 Ta at 2.01 and 2.02 Å and 1 Cr at 2.05 Å", "O2": "2 Ta at 1.99 and 2.02 Å and 1 Cr at 2.09 Å", "O3": "2 Ta at 1.95 and 1.96 Å (140° apart) and 1 Cr at 2.26 Å"}, "shortest_distances_of_other_pairs_Å": {"Cr–Ta": 3.08, "Ta–Ta": 3.11}, "lowest_mixture_of_other_formulas": [{"formula": "Ta2O5", "space_group": "C2/c", "share_of_atoms": 0.518, "formation_energy_eV_per_atom": -3.196, "structure_is_by_analogy": true}, {"formula": "CrTaO4", "space_group": "I4_1md", "share_of_atoms": 0.444, "formation_energy_eV_per_atom": -2.875, "structure_is_from": "the Materials Project"}, {"formula": "Cr", "share_of_atoms": 0.037}], "energy_above_that_mixture_meV_per_atom": 22}, "measured": ["The measured magnetic order is antiferromagnetic, at 6 K, by neutron diffraction, on a powder (Saes et al., Journal of Solid State Chemistry, 1998).", "The measured Néel temperature is 10.3 K, by neutron diffraction, on a powder (Saes et al., Journal of Solid State Chemistry, 1998).", "The measured Weiss temperature is −30 K, from the magnetic susceptibility, on a powder (Saes et al., Journal of Solid State Chemistry, 1998).", "A real order can be non-collinear, or repeat over a longer distance than any of the few arrangements that are calculated.", "Measured: volume 11.64 Å³/atom (diffraction)."], "notes_on_the_results": {"notes": ["The crystal's relaxation began in space group C2/m with 18 atoms in the primitive cell, and didn't keep that symmetry.", "Through its 6 O, Cr shares edges with 2 Ta, and corners with 8 Ta. Through its 6 O, Ta shares edges with 1 Cr and 1 Ta, and corners with 4 Cr and 4 Ta (Ta–O–Ta 135 to 140°).", "Another structure of this formula, one from the Materials Project in space group P-1, is level with the crystal, and has nearly the same volume.", "Another structure of this formula, one from the Materials Project in space group P4_2/mnm, lies 5 meV per atom above the crystal, which counts as a tie, and its volume is about 2% smaller.", "The lowest calculated mixture of competing phases rests on the fitted energy of Cr, with which that metal's compounds are usually off by 0.1 eV for each of its atoms, and seldom by over 0.3. Alloys and other metal-rich compounds of Cr are left out in r²SCAN+U, and one of them might lower the mixture.", "Occupations of the d shells' natural orbitals, out of 1 for each spin, with U = 1 eV on Cr: Cr, majority 0.98, 0.97 × 2, 0.87, 0.23 and minority 0.16, 0.11, 0.05, 0.04 × 2.", "The electrons with a U may settle in several states, and this is the lowest that a search found in this cell. The orbitals with a U have less symmetry than the starting structure, and the atoms were free to follow.", "The band gap is indirect, from the zone-boundary point k = (0.5, 0, −0.5) to a point near k = (0, 0.13, 0). The least direct gap lies at a point near k = (0.35, 0, −0.23). Here k is in the reciprocal axes of the conventional cell."]}, "run_times": {"relaxation_and_ground_state": ["The learned potential PET-OMat, first guess at the structure, which DFT may not use (18 atoms): 11 s on 4 vCPUs (AMD EPYC).", "r²SCAN+U single point, 2 runs (18 atoms, 48 k-points, spin-polarised): 13 to 17 s each on 4 vCPUs (AMD EPYC).", "r²SCAN+U single point, 36 runs (spin-polarised): from 9 s (18 atoms, 50 k-points) to 69 s (36 atoms, 120 k-points) on 16 vCPUs, summing to 13 min.", "r²SCAN+U search for the lowest filling of the orbitals, 2 runs (18 atoms, spin-polarised, light settings): 12 s (12 k-points) and 25 s (16 k-points) on 4 vCPUs (AMD EPYC).", "r²SCAN+U search for the lowest filling of the orbitals (36 atoms, 12 k-points, spin-polarised, light settings): 12 s on 16 vCPUs (AMD EPYC).", "r²SCAN+U relaxation, 9 runs (spin-polarised): from 21 s (18 atoms, 192 k-points, 2 steps) to 2.6 min (36 atoms, 120 k-points, 12 steps) on 16 vCPUs, summing to 12 min.", "r²SCAN+U single point with band energies, 4 runs (18 atoms, spin-polarised): from 13 s (64 k-points, bands at 16 k-points) to 32 s (180 k-points, bands at 261 k-points) on 16 vCPUs (AMD EPYC), summing to 1.7 min.", "r²SCAN+U+SOC single point with band energies (18 atoms, 64 k-points, bands at 16 k-points): 41 s on 16 vCPUs (AMD EPYC).", "Together these used 7.3 vCPU-hours."]}}